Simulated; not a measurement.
{"formula": "LaMg2Au2Ge2", "space_group": "R-3m", "property": "relaxed structure and formation energy", "method": {"name": "r²SCAN", "program": "our DFT code", "known_error": "On alloys and other crystals with few anions or none in our tests, it missed measured formation enthalpies by 0.05 eV per atom and volumes by 1.5% on average. Its competing phases and elements may have used any of our builds. Put on one zero, their energies agreed within 0.13 meV per atom in nine of ten, but about one magnetic run in fifty ended in another state."}, "notes": ["A learned potential took the relaxation's first steps, and DFT finished it. No distortion of lower symmetry was looked for, except any that an order of spins or orbitals brings, so the crystal may be unstable against one.", "The values with spin–orbit coupling rest on a further run, with no atom moved. All the others leave it out. In our tests on six compounds, our DFT code and VASP differed by 0.01 eV per atom on average in the coupling's effect on the formation energy.", "The hull is built from a list of measured and predicted phases of these elements, in the same method. Most of those were relaxed by a learned potential and then loosely by DFT, which in a few left the potential's cell as it was.", "In our tests the cohesive energies of 22 transition metals missed by 0.4 eV per atom on average, and a compound carries its elements' errors in proportion.", "The states at the Fermi level are averaged over about 0.1 eV.", "The formation energy is relative to double hcp La, hcp Mg, fcc Au and diamond Ge.", "Our list of phases has no other structure of this formula, so none was compared."], "values": {"formation_energy_eV_per_atom": -0.635, "energy_above_hull_meV_per_atom": 47, "cohesive_energy_eV_per_atom": 3.77, "band_gap_eV": 0.0, "states_at_fermi_level_per_eV_per_atom": 0.22, "unenhanced_sommerfeld_coefficient_mJ_per_K2_per_mol_of_atoms": 0.52, "density_g_per_cm3": 8.5, "volume_Å3_per_atom": 20.27, "magnetic_order": "none", "formation_energy_with_spin_orbit_eV_per_atom": -0.65, "band_gap_with_spin_orbit_eV": 0.0, "states_at_fermi_level_with_spin_orbit_per_eV_per_atom": 0.22, "dimensions_of_bonding": 3, "is_polar": false, "nearest_neighbours_Å": {"Au–Ge": 2.66, "Mg–Au": 2.72, "La–Ge": 3.17}, "neighbours": {"La": "6 Ge at 3.17 Å, 2 Mg at 3.46 Å and 6 Au at 3.61 Å", "Mg": "3 Au at 2.72 Å, 3 Mg at 2.91 Å, 4 Ge (1 at 2.98 and 3 at 3.02 Å) and 1 La at 3.46 Å [3 more Au at 3.44 Å]", "Au": "3 Ge at 2.66 Å, 3 Mg at 2.72 Å, 1 Au at 3.21 Å and 3 La at 3.61 Å [3 more Mg at 3.44 Å]", "Ge": "3 Au at 2.66 Å, 4 Mg (1 at 2.98 and 3 at 3.02 Å) and 3 La at 3.17 Å"}, "lowest_mixture_of_other_formulas": [{"formula": "MgAu", "space_group": "Pm-3m", "share_of_atoms": 0.464, "formation_energy_eV_per_atom": -0.61, "structure_is_from": "the Materials Project"}, {"formula": "La2AuGe3", "space_group": "C2/m", "share_of_atoms": 0.321, "formation_energy_eV_per_atom": -0.89, "structure_is_from": "Alexandria"}, {"formula": "La2MgGe6", "space_group": "C2/m", "share_of_atoms": 0.161, "formation_energy_eV_per_atom": -0.582, "structure_is_by_analogy": true}, {"formula": "Mg2Ge", "space_group": "Fm-3m", "share_of_atoms": 0.054, "formation_energy_eV_per_atom": -0.351, "structure_is_from": "the Materials Project"}], "energy_above_that_mixture_meV_per_atom": 47}, "structure": {"cell": {"a": 4.443, "c": 24.901}, "sites": [["La", "3a", 0, 0, 0], ["Mg", "6c", 0, 0, 0.139], ["Au", "6c", 0, 0, 0.4355], ["Ge", "6c", 0, 0, 0.2587]], "relaxed_in": "r²SCAN", "before_relaxation": {"source": "a calculated one from the Alexandria database", "space_group": "R-3m", "cell": {"a": 4.479, "c": 24.947}, "sites": [["La", "3a", 0, 0, 0], ["Mg", "6c", 0, 0, 0.1389], ["Au", "6c", 0, 0, 0.4354], ["Ge", "6c", 0, 0, 0.2608]]}}, "notes_on_the_results": {"notes": ["No lower state came from starting with parallel or opposed spins."]}, "run_times": {"relaxation_and_ground_state": ["The learned potential PET-MAD, first guess at the structure, which DFT may not use (7 atoms): 15 s on 4 vCPUs (AMD EPYC).", "Our DFT code, r²SCAN single point, 7 runs: from 8 s (7 atoms, 256 k-points, light settings) to 22 s (14 atoms, 128 k-points, spin-polarised, light settings) on 4 vCPUs (AMD EPYC), summing to 93 s.", "Our DFT code, r²SCAN single point, 2 runs (14 atoms, 128 k-points, spin-polarised, light settings): 15 s each on 16 vCPUs (AMD EPYC).", "Our DFT code, r²SCAN relaxation (7 atoms, 338 k-points, 5 steps): 20 s on 4 vCPUs (AMD EPYC).", "Our DFT code, r²SCAN single point with band energies (7 atoms, 392 k-points, bands at 180 k-points): 26 s on 4 vCPUs (AMD EPYC).", "Our DFT code, r²SCAN single point with density of states (7 atoms, 196 k-points, 1,568-point k-mesh for the density of states): 12 s on 4 vCPUs (AMD EPYC).", "Our DFT code, r²SCAN+SOC single point with density of states (7 atoms, 196 k-points, 1,568-point k-mesh for the density of states): 20 s on 16 vCPUs (AMD EPYC).", "Together these used 24 vCPU-minutes."]}}